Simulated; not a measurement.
{"formula": "BaHI", "space_group": "P4/nmm", "property": "vacancy", "of": {"defect": "Ba vacancy", "charge": 0}, "method": {"name": "r²SCAN+rVV10 supercell, relaxed in a fixed cell", "program": "dft", "known_error": "In 25 pure metals the vacancy's energy was 0.3 eV from the measured one on average and up to 1.1 eV off, and five vacancies other than O's in compounds with a gap were 0.2 to 1.1 eV too low; no alloy or metallic compound was checked, and of magnetic compounds only two oxides, whose O vacancies were 0.3 and 0.9 eV too high."}, "notes": ["It is in a supercell of 60 atoms that repeats every 13.0 Å.", "In the compound the chemical potential of Ba is at most its element's, and wherever it is lower, the vacancy costs less by as much.", "Only the neutral defect was calculated, though in a crystal with a gap a charged one may cost less.", "The values leave out spin–orbit coupling.", "The remaining notes are on the crystal's structure and ground state.", "The gap in r²SCAN+rVV10 is typically 20 to 30% too narrow, by our tests."], "caution": "Some of these results are doubtful; see the notes after them.", "structure": {"origin_choice": 2, "cell": {"a": 4.713, "c": 7.689}, "sites": [["Ba", "2c", 0.25, 0.25, 0.1731], ["H", "2a", 0.75, 0.25, 0], ["I", "2c", 0.25, 0.25, 0.6591]], "relaxed_in": "r²SCAN+rVV10", "starting_structure": "a measured one from the Crystallography Open Database"}, "values": {"formation_energy_with_its_atom_put_in_its_element_eV": 4.1, "element_as": "bcc Ba (space group Im-3m)", "change_of_net_moment_muB": 0.0}, "ground_state": {"method": "r²SCAN+rVV10", "program": "dft", "energy_above_hull_meV_per_atom": 0, "magnetic_order": "none"}, "notes_on_the_results": {"notes": ["With no atom moved, it would take 8.23 eV in a run without spin, and perhaps far less with spin.", "Relaxing moves the nearest atoms: 4 H by between 2.53 Å inwards and 0.49 Å outwards. The distances that shorten by 0.4 Å or more, to under 3.6 Å, are 1 H–H from 3.33 to 0.75 Å, 1 Ba–H from 5.43 to 3.58 Å, 1 H–I from 5.89 to 3.35 Å, 1 H–I from 5.89 to 3.57 Å, 1 H–H from 3.33 to 2.45 Å, 1 H–H from 4.71 to 3.06 Å and 1 more, which may include new bonds.", "The crystal's gap in r²SCAN+rVV10 is 3.05 eV, and the vacancy leaves no level deep in it, and no free electrons or holes.", "A learned potential (PET-OMat) gave DFT its first guess. It also pushed the atoms around this vacancy to look for other minima, and the lowest that it reached in that way led DFT to the form that counts. Such a search can miss a still lower one. Also relaxed: the same site from the undistorted crystal, 3.57 eV higher (its largest move is H's 0.36 Å)."]}, "run_times": {"this_property": ["The learned potential PET-OMat, relaxations of a supercell with a vacancy (59 atoms, 1 defect position): 40 s on 16 vCPUs (AMD EPYC).", "r²SCAN+rVV10 relaxation in a fixed cell, 4 runs (4 k-points): from 22 s (59 atoms, 6 steps) to 35 s (59 atoms, 8 steps) on 16 vCPUs, summing to 1.8 min.", "r²SCAN+rVV10 single point, 6 runs (59 atoms): from 10 s (4 k-points) to 35 s (4 k-points, spin-polarised) on 16 vCPUs (AMD EPYC), summing to 2.5 min.", "r²SCAN+rVV10 single point, 2 runs (6 atoms): 4 s (40 k-points) and 6 s (80 k-points) on 4 vCPUs (AMD EPYC).", "Together these used 80 vCPU-minutes.", "Its runs, timed or not, include those on the perfect crystal, but not any shared ones behind its element's energy."]}}